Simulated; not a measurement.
{"formula": "Pb2ThF8", "space_group": "C2/m", "property": "band gap", "method": {"name": "HSE06, without phonons or spin–orbit coupling, but for the values that name the coupling", "program": "dft", "known_error": "In our tests on ten halides of Tl or Pb, HSE06 without spin–orbit coupling missed the measured gap by 0.3 eV on average, either way."}, "notes": ["HSE06's band edges were sought on its k-mesh, at points where the ground state's bands lie at or near their edges, and where its own levels pointed to a narrower gap. So a place that symmetry doesn't fix is usually taken from those bands, and is only rough.", "The change that spin–orbit coupling makes to the gap is from HSE06 made self-consistent with it.", "In our tests on five halides of Tl or Pb, HSE06's gap with the coupling was 0.4 to 1.0 eV narrower than the measured one.", "Coordinates of k are in the reciprocal axes of the conventional cell."], "caution": "The crystal's structure or ground state is in some doubt; see the notes after the results.", "values": {"band_gap_eV": 6.52, "gap_type": "indirect", "valence_top_at": "near k = (1, 0.4, −0.5)", "conduction_bottom_at": "near k = (1.34, 0, −0.38)", "least_direct_gap_eV": 6.69, "least_direct_gap_at": "near k = (1.3, 0, −0.41)", "band_gap_with_spin_orbit_eV": 6.07, "least_direct_gap_with_spin_orbit_eV": 6.23}, "structure": {"cell": {"a": 14.52, "b": 4.099, "c": 5.787, "beta": 111.51}, "sites": [["Pb", "4i", 0.3162, 0, 0.3239], ["Th", "2a", 0, 0, 0], ["F", "4i", 0.0967, 0, 0.4104], ["F", "4i", 0.1501, 0, 0.9509], ["F", "4i", 0.2914, 0, 0.7032], ["F", "4i", 0.4823, 0, 0.1962]], "relaxed_in": "r²SCAN+rVV10", "starting_structure": "a calculated one from the Alexandria database"}, "ground_state": {"method": "r²SCAN+rVV10", "program": "dft", "energy_above_hull_meV_per_atom": 38, "band_gap_eV": 5.6, "band_gap_with_spin_orbit_eV": 5.14, "magnetic_order": "none"}, "notes_on_the_results": {"notes": ["The remaining notes are on the crystal's structure and ground state.", "The crystal lies 38 meV per atom above another structure of this formula, one from our own calculations in space group P-1."]}, "run_times": {"this_property": ["HSE06 single point with band energies, 2 runs (11 atoms, 36 k-points): 6 s (bands at 5 k-points) and 13 s (bands at 8 k-points) on 16 vCPUs.", "HSE06+SOC single point with band energies (11 atoms, 36 k-points, bands at 5 k-points): 37 s on 16 vCPUs (AMD EPYC).", "Together these used 15 vCPU-minutes."]}}